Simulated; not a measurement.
{"formula": "PbZnO2", "space_group": "Pmn2_1", "property": "refractive index and optical absorption", "method": {"name": "r²SCAN+rVV10 by independent particles, moved to HSE06's gap, without excitons, local fields, phonons or spin–orbit coupling", "program": "dft", "known_error": "In our tests on 54 crystals with direct gaps over 1.2 eV, it missed the refractive index measured below the gap by 3% on average, while Abbe numbers were about a quarter too high, and absorption near the edge was often only half the measured."}, "notes": ["Local fields would lower the index and the absorption most for light polarised perpendicular to its layers. In our tests on four layered semiconductors, that index less the one within the layers was 0.2 to 0.6 too high, so a large birefringence may be half the real one, and a small one many times too small or of the wrong sign. If p, d or f levels of Pb form a band edge, spin–orbit coupling mixes them, which can shrink the spread between polarisations.", "The onsets share the error of HSE06's gap. In our tests on 56 compounds of Tl, Pb or Bi, HSE06 without spin–orbit coupling missed the measured gap by 0.5 eV on average, and was usually too wide.", "Coordinates of k are in the reciprocal axes of the conventional cell.", "The remaining notes are on the crystal's structure and ground state.", "The gap in r²SCAN+rVV10 is typically 20 to 30% too narrow, by our tests.", "With spin–orbit coupling a gap in r²SCAN+rVV10 is usually too narrow, so it needn't be nearer the real one than the gap without."], "caution": "Some of these results are doubtful; see the notes after them.", "structure": {"cell": {"a": 3.423, "b": 9.233, "c": 4.001}, "sites": [["Pb", "2a", 0, 0.1706, 0], ["Zn", "2a", 0, 0.5864, 0.0554], ["O", "2a", 0, 0.4037, 0.8125], ["O", "2a", 0, 0.7727, 0.8353]], "relaxed_in": "r²SCAN+rVV10", "starting_structure": "a calculated one from the Alexandria database"}, "values": {"refractive_index_at_long_wavelengths": 2.23, "electronic_permittivity": 4.98, "refractive_index_at_589_nm": 2.35, "refractive_index_at_589_nm_by_polarisation": {"along a": 2.42, "along b": 2.31, "along c": 2.31}, "birefringence_at_long_wavelengths": 0.105, "birefringence_at_589_nm": 0.115, "abbe_number": 14, "onset_of_direct_absorption_at_1_per_μm_eV": 3.54, "onset_above_band_gap_eV": 0.04, "onset_of_direct_absorption_at_10_per_μm_eV": 3.82, "direct_absorption_at_589_nm_per_μm": 0, "efficiency_of_an_ideal_solar_cell_0.5_μm_thick_by_direct_absorption_percent": 1.1}, "ground_state": {"method": "r²SCAN+rVV10", "program": "dft", "energy_above_hull_meV_per_atom": 61, "magnetic_order": "none"}, "notes_on_the_results": {"notes": ["Every transition is moved up by 0.76 eV, which makes the least direct gap 3.54 eV, as in HSE06. The band gap in HSE06 is 3.50 eV, and without phonons nothing is absorbed between the two.", "The transition across r²SCAN+rVV10's least direct gap, at a point near k = (0, 0.5, 0.32), is allowed: its Kane energy 2|p|²/m is 1.54 eV, as a mean over polarisations (0.00 along a, 0.00 along b and 4.6 along c).", "Some polarisation reaches 1 per μm at 3.54 eV, and at 3.77 eV all of them do, a spread of 0.24 eV. By axis, it is first reached at 3.77 eV along a, 3.62 eV along b and 3.54 eV along c.", "Up to 11 eV, the mean ε₂, smoothed by 0.1 eV, has a peak of 6.6 at 5.0 eV.", "Spin–orbit coupling, which is left out, narrows the least direct gap by 0.17 eV, and may move the onsets by as much."]}, "run_times": {"this_property": ["HSE06 single point with band energies (8 atoms, 72 k-points, bands at 8 k-points): 19 s on 16 vCPUs (Intel Xeon).", "r²SCAN+rVV10 single point with independent-particle optics (8 atoms, 120 k-points, 65 bands, k·p interpolation between the k-points): 56 s on 4 vCPUs (Intel Xeon).", "r²SCAN+rVV10 single point with independent-particle optics (8 atoms, 120 k-points, 1 k-point for the optics, 14 empty bands): 25 s on 4 vCPUs (Intel Xeon).", "Together these used 10 vCPU-minutes."]}}